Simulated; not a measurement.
{"formula": "ZnS", "space_group": "P6_3mc", "property": "electronic permittivity and Born charges", "method": {"name": "HSE06 perturbation theory, with the ions held, on the structure from r²SCAN", "program": "dft", "known_error": "In our tests of HSE06 on 19 crystals without moments, the electronic permittivity was typically 2% from the measured one, and at worst 35% too low."}, "notes": ["Those differ slightly, which adds to the error of any difference between the runs, and can by itself fail a check.", "The indices and the reflectance, at normal incidence, hold well below the gap and above the vibrations, and the polarisability is by Clausius and Mossotti's relation. A single permittivity is a mean over directions, and the single index and the reflectance follow from the mean electronic permittivity. The principal indices are listed lowest first, and the birefringence is their spread.", "Tensors have x along a and y in the plane of a and b, and a Born tensor is that of the atom at its site's listed position, with a row for each direction of the field. An element's sites are numbered in the structure's order.", "The structure's stability wasn't tested in HSE06.", "The remaining notes are on the crystal's structure and ground state.", "The gap in r²SCAN is typically 20 to 30% too narrow, by our tests."], "caution": "Some of these results are doubtful; see the notes after them.", "values": {"electronic_permittivity": 5.14, "refractive_index": 2.27, "principal_refractive_indices": [2.266, 2.266, 2.268], "birefringence": 0.002, "reflectance_below_the_gap": 0.15, "electronic_polarisability_Å3_per_formula_unit": 5.42, "electronic_permittivity_tensor": [[5.13, 0, 0], [0, 5.13, 0], [0, 0, 5.14]], "born_charges_e": [{"site": "Zn1", "mean": 2.0}, {"site": "Zn2", "mean": 2.0}, {"site": "Zn3", "mean": 2.0}, {"site": "Zn4", "mean": 2.0}, {"site": "Zn5", "mean": 2.0}, {"site": "Zn6", "mean": 2.0, "tensor": [[2.0, 0, 0], [0, 2.0, 0], [0, 0, 2.01]]}, {"site": "Zn7", "mean": 1.99, "tensor": [[1.97, 0, 0], [0, 1.97, 0], [0, 0, 2.03]]}, {"site": "Zn8", "mean": 2.0}, {"site": "Zn9", "mean": 2.0}, {"site": "Zn10", "mean": 1.99, "tensor": [[1.99, 0, 0], [0, 1.99, 0], [0, 0, 2.0]]}, {"site": "S1", "mean": -2.0}, {"site": "S2", "mean": -2.0}, {"site": "S3", "mean": -2.0}, {"site": "S4", "mean": -2.0}, {"site": "S5", "mean": -2.0}, {"site": "S6", "mean": -2.0, "tensor": [[-1.99, 0, 0], [0, -1.99, 0], [0, 0, -2.02]]}, {"site": "S7", "mean": -2.0}, {"site": "S8", "mean": -2.0}, {"site": "S9", "mean": -2.0}, {"site": "S10", "mean": -2.0, "tensor": [[-1.98, 0, 0], [0, -1.98, 0], [0, 0, -2.02]]}]}, "measured": ["Measured on ZnS (phase not stated): electronic permittivity 5.13 (square of refractive index).", "Measured on ZnS (zincblende, F-43m): electronic permittivity 5.14.", "Measured on ZnS (phase not stated): electronic permittivity 5.07 (square of refractive index, labelled sodium D line).", "Measured on ZnS (phase not stated): refractive index 2.356 (Ag-activated).", "Measured on ZnS (sphalerite, F-43m): refractive index 2.368 (visible).", "Measured on ZnS (β, F-43m): refractive index 2.3 (300 K).", "Measured on ZnS (wurtzite, P63mc): size of the birefringence 0.02.", "Measured on ZnS (wurtzite, P63mc): size of the birefringence 0.004 (single crystal, at 1400 nm)."], "structure": {"cell": {"a": 3.811, "c": 62.244}, "sites": [["Zn", "2a", 0, 0, 0], ["Zn", "2a", 0, 0, 0.15], ["Zn", "2a", 0, 0, 0.2999], ["Zn", "2b", "1/3", "2/3", 0.05], ["Zn", "2b", "1/3", "2/3", 0.1999], ["Zn", "2b", "1/3", "2/3", 0.3499], ["Zn", "2b", "1/3", "2/3", 0.45], ["Zn", "2b", "1/3", "2/3", 0.6], ["Zn", "2b", "1/3", "2/3", 0.7499], ["Zn", "2b", "1/3", "2/3", 0.9], ["S", "2a", 0, 0, 0.0375], ["S", "2a", 0, 0, 0.1874], ["S", "2a", 0, 0, 0.3374], ["S", "2b", "1/3", "2/3", 0.0875], ["S", "2b", "1/3", "2/3", 0.2374], ["S", "2b", "1/3", "2/3", 0.3874], ["S", "2b", "1/3", "2/3", 0.4875], ["S", "2b", "1/3", "2/3", 0.6375], ["S", "2b", "1/3", "2/3", 0.7874], ["S", "2b", "1/3", "2/3", 0.9375]], "relaxed_in": "r²SCAN", "starting_structure": "a calculated one from the Materials Project"}, "ground_state": {"method": "r²SCAN", "program": "dft", "energy_above_hull_meV_per_atom": 0, "magnetic_order": "none"}, "notes_on_the_results": {"notes": ["The field's k-mesh was a little too coarse. So HSE06's response is corrected by two thirds of the change that r²SCAN shows from that mesh to a converged one, since HSE06's electronic permittivity changed by about that share in our tests. Uncorrected, the mean electronic permittivity is 5.08."]}, "run_times": {"this_property": ["HSE06 single point (40 atoms, 25 k-points): 2.2 min on 16 vCPUs (AMD EPYC).", "HSE06 DFPT permittivity and Born charges with their ground state (40 atoms, 25 k-points): 6.0 h on 32 vCPUs (AMD EPYC).", "r²SCAN DFPT permittivity and Born charges with their ground state (40 atoms, 25 k-points): 5.1 min on 16 vCPUs (AMD EPYC).", "r²SCAN DFPT permittivity and Born charges with their ground state (40 atoms, 49 k-points, further k-points of its own for the field's response): 3.4 min on 16 vCPUs (AMD EPYC).", "Together these used 195 vCPU-hours."]}}